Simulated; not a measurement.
{"formula": "MgCdTe2", "space_group": "R3m", "property": "a calculation that gave no result", "of": {"calculation": "a search for hops corrected by DFT", "settings": {"ion": "Te", "by": "interstitial", "charge": 0, "directions": 3}}, "method": {"name": "a search for hops corrected by DFT, for the crystal as relaxed in r²SCAN+rVV10", "program": "UPET 0.3.1, and the DFT code"}, "notes": ["The remaining notes are on the crystal's structure and ground state.", "The gap in r²SCAN+rVV10 is typically 20 to 30% too narrow, by our tests.", "With spin–orbit coupling a gap in r²SCAN+rVV10 is usually too narrow, so it needn't be nearer the real one than the gap without."], "structure": {"cell": {"a": 4.585, "c": 22.399}, "sites": [["Mg", "3a", 0, 0, 0], ["Cd", "3a", 0, 0, 0.4986], ["Te", "3a", 0, 0, 0.3725], ["Te", "3a", 0, 0, 0.8755]], "relaxed_in": "r²SCAN+rVV10", "starting_structure": "a calculated one from the Alexandria database"}, "ground_state": {"method": "r²SCAN+rVV10", "program": "dft", "energy_above_hull_meV_per_atom": 2, "magnetic_order": "none"}, "notes_on_the_results": {"notes": ["No barrier is given for interstitial Te in a neutral cell in all three directions, since what the learned potential takes for a saddle is, in DFT, lower than the place that it leads from, so the true saddle wasn't found. The search ran in the learned potential PET-MAD, in a supercell of 64 atoms that repeats every 13.0 Å, with the crystal's lattice held. The supercell is neutral, but its interstitial may pass charge to the crystal's bands, and a real one may be charged. As the potential relaxes it in this supercell, without DFT, the interstitial can rest in several forms. Form A is a pair of Te atoms 2.79 Å apart that share one Te1 site. Form B, which is 0.12 eV higher, is a pair of Te atoms 2.78 Å apart that share one Te1 site. Form C, which is 0.27 eV higher, is a pair of Te atoms 2.79 Å apart that share one Te2 site. Form D, which is 0.39 eV higher, is a pair of Te atoms 2.79 Å apart that share one Te2 site. In r²SCAN+rVV10, form A is the lowest, and form C is 0.23 eV higher, form B is 0.34 eV higher and form D is 0.53 eV higher. Energies are counted from the interstitial's lowest form, and the potential's values, in the same supercell, are in brackets. Those values, all of the potential's other figures below and the lengths of the hops come from structures that the potential relaxed and DFT didn't. The interstitial's hops calculated in r²SCAN+rVV10 are one from form A to form D, in which 3 atoms move together, by 1.98, 1.58 and 1.43 Å, with its saddle at 0.37 eV (0.45); one from form A to form D, in which 3 atoms move together, by 1.61, 1.45 and 1.35 Å, at 0.42 eV (0.55); one from form A to form A, in which 2 atoms move together, by 1.93 and 0.92 Å, at 0.50 eV (0.52); one from form A to form B, in which 2 atoms move together, by 1.94 and 0.82 Å, at 0.54 eV (0.47). For the lowest interstitial, the form that is 0.34 eV higher, the form that is 0.23 eV higher, the saddle at 0.54 eV, the saddle at 0.50 eV and the saddle at 0.42 eV, DFT's energy is that of a structure which the potential relaxed and DFT didn't. The potential's own energies, on structures that it relaxed and DFT didn't, give 0.55 eV in this supercell. Taken as they stand, DFT's give a path in all three directions at 0.53 eV. That figure fails a check, so it may be far off, and doesn't count as a value. For such a defect a potential can be much farther from DFT than for a simple ion in a salt. In the supercell the potential has 0.51 eV for the saddle that limits its own easiest path, and on the same structures, with no atom moved, a second potential, PET-OMat, has 0.42 eV."]}, "run_times": {"this_calculation": ["The learned potential PET-MAD, relaxations and nudged elastic bands for an interstitial's hops, then single points of the smaller cell in PET-OMat (65 atoms, at least 20 paths, minima and saddles relaxed again with 257 atoms): 47 min on 16 vCPUs (AMD EPYC).", "The learned potential PET-MAD, finite-difference Hessian to precondition DFT's steps, 8 runs (65 atoms): 57 to 70 s each on 4 vCPUs (AMD EPYC), summing to 8.5 min.", "r²SCAN+rVV10 single point, 10 runs (65 atoms, 1 k-point, spin-polarised): 39 to 60 s each on 16 vCPUs (AMD EPYC), summing to 7.5 min.", "Together these used 15 vCPU-hours."]}}